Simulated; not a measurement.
{"formula": "ZnInGaO4", "space_group": "R3m", "property": "a dopant's or impurity's charge states, levels and formation energy", "of": {"defect": "interstitial Ag"}, "series": ["Guests between the atoms in ZnInGaO4 (R3m)", "Ag between the atoms in different crystals"], "results": {"r²SCAN": {"method": {"name": "r²SCAN supercell at one k-point, searched from several starting structures in PBEsol, corrected for its size, and set against HSE06's band edges, with the energies of the states that are stable or nearly so from a larger supercell of 175 atoms", "program": "VASP 6.6.1 for the supercells and the alignment of the band edges, and our DFT code for the host's permittivities, gap in HSE06 and competing phases, with our own scripts for the search, the relaxations and the size correction", "known_error": "As it's run here, against 10 measured levels of interstitials (all in Si or Ge), this method was 0.08 eV off on average, or 7% of the gap (18% at worst), where guessing mid-gap is 27% off. Any that it didn't find in the gap (2) count as at its edge. That passed our mark. As it's run here, against 33 measured levels of 4d and 5d metals on a site (21 in Si or Ge), this method was 0.18 eV off on average, or 14% of the gap (35% at worst), and mostly too high, where guessing mid-gap is 26% off. Any that it didn't find in the gap (5) count as at its edge. That passed our mark. The tests of the method as it's run here weren't blind: the calculation, and our rules for which values count, were refined after results on those cases had been seen, though nothing was fitted to them. Formation energies were checked only for 8 interstitial 3d metals in Si, and were 0.43 eV (16%) from measured ones on average, and mostly too low.", "formation_energies": "They are VASP's, all lowered by 0.14 eV, which is our DFT code's difference from it on single points at a charge of +1, each with its own elements. That is because VASP's PAW files here are lighter."}, "values": {"host_band_gap_in_HSE06_eV": 3.03, "stable_charges": [3, 2, 1, 0], "transition_levels": [{"charges": "+3/+2", "above_valence_band_eV": 0.41, "below_conduction_band_eV": 2.62}, {"charges": "+2/+1", "above_valence_band_eV": 0.9, "below_conduction_band_eV": 2.13}, {"charges": "+1/0", "rests_on": "a hydrogen-like model with r²SCAN's band mass", "above_valence_band_eV": 3.0, "below_conduction_band_eV": 0.03, "kind": "shallow donor"}], "formation_energy_with_fermi_level_at_valence_band_top_eV": {"+3": -0.11, "+2": 0.3, "+1": 1.2, "0": 4.2}, "formation_energy_with_fermi_level_in_mid_gap_eV": 2.71, "growth_for_these_energies": {"favours_the_defect": "most", "chemical_potentials_from_elements_at_0_K_eV": {"Ag": 0.0}, "in_equilibrium_with": ["elemental Ag"]}, "unpaired_electrons": {"+3": 2, "+2": 1, "+1": 0}, "capture_of_a_carrier": {"charge_before": 2, "captures": "electron", "zero_phonon_line_eV": 2.13, "relaxation_energy_eV": 0.82, "mean_phonon_energy_meV": 56, "huang_rhys_factor": 14.8, "classical_barrier_to_nonradiative_capture_eV": 0.52, "emission_peak_if_radiative_eV": 1.31, "emission_width_at_300_K_eV": 0.57}}, "bader_charges": {"method": "Bader's partition of r²SCAN's density in our DFT code, on VASP's structures and spins, in units of e. They are usually much smaller than formal charges.", "by_the_cell's_charge": {"+3": {"guest": 0.97, "nearest_neighbours": [{"element": "Zn", "count": 3, "mean_charge": 1.31, "in_the_perfect_crystal": 1.32}, {"element": "O", "count": 6, "mean_charge": -1.17, "in_the_perfect_crystal": -1.3}]}, "+2": {"guest": 0.8, "nearest_neighbours": [{"element": "Zn", "count": 3, "mean_charge": 1.3, "in_the_perfect_crystal": 1.32}, {"element": "O", "count": 6, "mean_charge": -1.23, "in_the_perfect_crystal": -1.3}]}, "+1": {"guest": 0.53, "nearest_neighbours": [{"element": "Zn", "count": 3, "mean_charge": 1.3, "in_the_perfect_crystal": 1.32}, {"element": "O", "count": 6, "mean_charge": -1.27, "in_the_perfect_crystal": -1.3}]}}}, "second_code": {"method": "Our DFT code repeated the stable states in r²SCAN as single points on VASP's structures and spins, with its own PAW files and its own energies of the elements. It then searched each for a lower electronic state, with the spin free and the atoms held. The structures, the band edges, any change in a larger supercell and any hydrogen-like estimate are taken from the first calculation, so those aren't checked.", "levels_above_valence_band": {"(+3/+2)": {"VASP_eV": 0.41, "dft_eV": 0.45, "difference_as_percent_of_the_gap": 1.5}, "(+2/+1)": {"VASP_eV": 0.9, "dft_eV": 0.92, "difference_as_percent_of_the_gap": 0.8}}, "formation_energy_from_the_elements_in_mid_gap": {"VASP_eV": 2.85, "dft_eV": 2.71, "difference_as_percent": -4.8}, "search_by_charge": {"+3": "It found no state more than 0.05 eV lower.", "+2": "It found no state more than 0.05 eV lower.", "+1": "It found no state more than 0.05 eV lower."}}, "g0w0": {"method": "Our DFT code ran G₀W₀ from r²SCAN, without spin–orbit coupling, on the host's own cell, with a k-mesh of 9×9×3, and on the defect's closed shells, with the supercell's 63 sites and one k-point. A closed shell's quasiparticle gives the level with the atoms held, and our own code corrects that for the cell's size, taking its charge as a point. VASP's energy of the relaxation that follows is added where an electron leaves, and subtracted where one arrives. A level that takes several electrons at once is the mean of its steps. These levels weren't converged in the cell's size or checked against measurements, and a d or f level can depend strongly on the functional from which G₀W₀ starts.", "host's_gap_eV": 3.63, "levels": {"(+2/+1)": {"r²SCAN's_level_as_percent_of_HSE06's_gap": 30, "G₀W₀'s_level_above_its_valence_band_eV": 0.83, "as_percent_of_its_gap": 23, "steps": [{"from_charge": 1, "to_charge": 2, "G₀W₀'s_level_with_the_atoms_held_eV": 0.17, "r²SCAN's_relaxation_energy_eV": 0.59, "change_in_a_larger_supercell_eV": 0.07}]}}}}, "HSE06": {"method": {"name": "HSE06 supercell at one k-point, with the atoms relaxed from where r²SCAN left them after a search in PBEsol, and corrected for its size, with r²SCAN's changes of energy in a larger supercell of 175 atoms", "program": "Our DFT code, after the semilocal runs in VASP 6.6.1, with our own scripts for the search, the relaxations and the size correction", "known_error": "As it's run here, against 9 measured levels of interstitials (all in Si or Ge), this method was 0.13 eV off on average, or 12% of the gap (28% at worst), where guessing mid-gap is 26% off. Any that it didn't find in the gap (2) count as at its edge. That missed our pass mark, since it lacked over a fifth of the levels. It gave no value for 1 more. As it's run here, against 33 measured levels of 4d and 5d metals on a site (21 in Si or Ge), this method was 0.12 eV off on average, or 10% of the gap (32% at worst), and mostly too high, where guessing mid-gap is 26% off. Any that it didn't find in the gap (6) count as at its edge. That passed our mark. The tests of the method as it's run here weren't blind: the calculation, and our rules for which values count, were refined after results on those cases had been seen, though nothing was fitted to them."}, "values": {"host_band_gap_eV": 3.06, "stable_charges": [3, 2, 1, 0], "transition_levels": [{"charges": "+3/+2", "above_valence_band_eV": 0.14, "below_conduction_band_eV": 2.92}, {"charges": "+2/+1", "above_valence_band_eV": 0.65, "below_conduction_band_eV": 2.41}, {"charges": "+1/0", "rests_on": "a hydrogen-like model with r²SCAN's band mass", "above_valence_band_eV": 3.03, "below_conduction_band_eV": 0.03, "kind": "shallow donor"}], "capture_of_a_carrier": {"charge_before": 2, "captures": "electron", "zero_phonon_line_eV": 2.41, "relaxation_energy_eV": 0.98, "mean_phonon_energy_meV": 59, "huang_rhys_factor": 16.7, "classical_barrier_to_nonradiative_capture_eV": 0.51, "emission_peak_if_radiative_eV": 1.42, "emission_width_at_300_K_eV": 0.63}}}, "DD-RSH-CAM": {"method": {"name": "DD-RSH-CAM supercell at one k-point, with the atoms relaxed from where r²SCAN left them after a search in PBEsol, and corrected for its size, with r²SCAN's changes of energy in a larger supercell of 175 atoms", "program": "Our DFT code, after the semilocal runs in VASP 6.6.1, with our own scripts for the search, the relaxations and the size correction", "known_error": "As it's run here, against 9 measured levels of interstitials (all in Si or Ge), this method was 0.23 eV off on average, or 20% of the gap (54% at worst), and mostly too high, where guessing mid-gap is 26% off. Any that it didn't find in the gap (2) count as at its edge. That missed our pass mark, since it lacked over a fifth of the levels. It gave no value for 1 more. As it's run here, against 31 measured levels of 4d and 5d metals on a site (21 in Si or Ge), this method was 0.17 eV off on average, or 13% of the gap (32% at worst), and mostly too high, where guessing mid-gap is 25% off. Any that it didn't find in the gap (6) count as at its edge. That passed our mark. It gave no value for 2 more. The tests of the method as it's run here weren't blind: the calculation, and our rules for which values count, were refined after results on those cases had been seen, though nothing was fitted to them."}, "values": {"host_band_gap_eV": 4.49, "stable_charges": [3, 2, 1, 0], "further_charges_may_be_stable": true, "transition_levels": [{"charges": "+3/+2", "above_valence_band_eV": 1.03, "below_conduction_band_eV": 3.46}, {"charges": "+2/+1", "above_valence_band_eV": 1.52, "below_conduction_band_eV": 2.97}, {"charges": "+1/0", "rests_on": "a hydrogen-like model with r²SCAN's band mass", "above_valence_band_eV": 4.46, "below_conduction_band_eV": 0.03, "kind": "shallow donor"}], "capture_of_a_carrier": {"charge_before": 2, "captures": "electron", "zero_phonon_line_eV": 2.97, "relaxation_energy_eV": 1.16, "mean_phonon_energy_meV": 62, "huang_rhys_factor": 18.6, "classical_barrier_to_nonradiative_capture_eV": 0.7, "emission_peak_if_radiative_eV": 1.8, "emission_width_at_300_K_eV": 0.69}}}}, "agreement": "The functionals r²SCAN, HSE06 and DD-RSH-CAM agree that this defect can turn positive (a donor level), and that it is stable at a charge of +3, +2, +1 and 0. A level counts here however deep it is, and needn't dope the crystal. Further charges may be stable in DD-RSH-CAM. Of the levels that can be compared, (+3/+2) differs most: r²SCAN, HSE06 and DD-RSH-CAM put it 14%, 5% and 23% of the way up their gaps, and differ by 18% of the gap. These results aren't independent: the hybrids start from r²SCAN's structures and spins, or from each other's, and try no other charge, and r²SCAN takes HSE06's band edges.", "formation_energy_from_the_elements_in_mid_gap": {"about": "The guest comes from its element at 0 K, and any atom that it replaces returns to its own, so no compound limits their chemical potentials. The Fermi level is in the middle of HSE06's gap, and each method has its own lowest charge there. The elements have r²SCAN's structures and magnetic orders in each method, but for weak moments and moves worth under 0.05 eV, and any change that r²SCAN found in a larger supercell is added in each. Unless it's noted otherwise, the r²SCAN and rev-vdW-DF2 values are VASP's, shifted by our DFT code's difference from it on single points in r²SCAN. The HSE06 value comes from the same code and supercells as its levels, with no dispersion forces. The rev-vdW-DF2 value comes from single points in VASP on r²SCAN's structures and spins, at each charge within 0.5 eV of the lowest in r²SCAN. HSE06's and rev-vdW-DF2's formation energies haven't been checked against measurements.", "r²SCAN": {"program": "VASP, shifted towards our DFT code", "charge": 1, "energy_eV": 2.71}, "HSE06": {"program": "our DFT code", "charge": 1, "energy_eV": 2.97, "by_charge_with_fermi_level_at_valence_band_top_eV": {"+3": 0.65, "+2": 0.79, "+1": 1.44}}, "rev-vdW-DF2": {"program": "VASP, shifted towards our DFT code", "charge": 1, "energy_eV": 2.84}, "agreement": {"on_the_sign": "they agree", "spread_eV": 0.26, "spread_as_percent_of_the_mean_size": 9}}, "explaining_quantities": {"about": "These are for the first supercell, and the charges that came out stable, except those whose energy is only an estimate. Each functional relaxes from the last one's structure, and stops once it's predicted to gain under 8 meV more (16 in r²SCAN, after its first step), so distances may be a few hundredths of an Å off its own minimum, or still the last one's. One k-point can split bonds that should be equal, by as much as 6% for a soft centre in a narrow gap, and so a splitting of that size doesn't show a real distortion. A guest's move off its site may be false too. Orbitals are Kohn–Sham ones at the supercell's one k-point, which misses the band edges, and count from that functional's own valence-band top with no correction for the cell's charge, so they aren't transition levels. The nearest atoms needn't all be bonded.", "host_band_edges_on_r²SCAN's_structure_with_the_mean_potentials_aligned": {"r²SCAN": {"valence_band_top_eV": 0.0, "conduction_band_bottom_eV": 1.76}, "HSE06": {"valence_band_top_eV": -0.96, "conduction_band_bottom_eV": 2.07}}, "host_static_permittivity_in_r²SCAN_principal_values": [9.4, 9.4, 13.0], "r²SCAN": {"moments_and_shares": "within VASP's atomic spheres", "by_charge": {"+3": {"nearest_atoms_Å": {"O": [2.18, 2.19, 2.2, 2.28, 2.28, 2.29], "Zn": [2.42, 2.43, 2.43]}, "largest_move_of_a_host_atom_Å": 0.37, "the_cell's_moment_μB": 2, "moment_on_the_guest_μB": 0.53, "highest_filled_orbital": {"eV": -0.29, "percent_on_the_guest": 1}, "lowest_empty_orbital": {"eV": 0.23, "percent_on_the_guest": 32}}, "+2": {"nearest_atoms_Å": {"O": [2.16, 2.25, 2.25, 2.26, 2.42, 2.45], "Zn": [2.41, 2.42, 2.42]}, "largest_move_of_a_host_atom_Å": 0.34, "the_cell's_moment_μB": 1, "moment_on_the_guest_μB": 0.33, "highest_filled_orbital": {"eV": 0.0, "percent_on_the_guest": 29}, "lowest_empty_orbital": {"eV": 0.52, "percent_on_the_guest": 39}}, "+1": {"nearest_atoms_Å": {"O": [2.24, 2.25, 2.25, 2.5, 2.5, 2.51], "Zn": [2.41, 2.41, 2.41]}, "largest_move_of_a_host_atom_Å": 0.26, "the_cell's_moment_μB": 0, "highest_filled_orbital": {"eV": 0.31, "percent_on_the_guest": 41}, "lowest_empty_orbital": {"eV": 2.56, "percent_on_the_guest": 4}}}}, "HSE06": {"moments_and_shares": "Hirshfeld's and Voronoi's, in our DFT code", "by_charge": {"+3": {"nearest_atoms_Å": {"O": [2.15, 2.15, 2.16, 2.26, 2.26, 2.26], "Zn": [2.43, 2.43, 2.43]}, "largest_move_of_a_host_atom_Å": 0.37, "the_cell's_moment_μB": 2, "moment_on_the_guest_μB": 0.62, "highest_filled_orbital": {"eV": -0.27, "percent_on_the_guest": 0}, "lowest_empty_orbital": {"eV": 1.53, "percent_on_the_guest": 32}}, "+2": {"nearest_atoms_Å": {"O": [2.12, 2.22, 2.22, 2.25, 2.41, 2.45], "Zn": [2.42, 2.42, 2.43]}, "largest_move_of_a_host_atom_Å": 0.34, "the_cell's_moment_μB": 1, "moment_on_the_guest_μB": 0.39, "highest_filled_orbital": {"eV": 0.2, "percent_on_the_guest": 22}, "lowest_empty_orbital": {"eV": 1.82, "percent_on_the_guest": 40}}, "+1": {"nearest_atoms_Å": {"O": [2.23, 2.24, 2.24, 2.51, 2.51, 2.52], "Zn": [2.42, 2.42, 2.42]}, "largest_move_of_a_host_atom_Å": 0.27, "the_cell's_moment_μB": 0, "highest_filled_orbital": {"eV": 0.47, "percent_on_the_guest": 32}, "lowest_empty_orbital": {"eV": 3.87, "percent_on_the_guest": 3}}}}, "DD-RSH-CAM": {"moments_and_shares": "Hirshfeld's and Voronoi's, in our DFT code", "by_charge": {"+3": {"nearest_atoms_Å": {"O": [2.12, 2.13, 2.13, 2.25, 2.25, 2.26], "Zn": [2.42, 2.43, 2.43]}, "largest_move_of_a_host_atom_Å": 0.36, "the_cell's_moment_μB": 2, "moment_on_the_guest_μB": 0.64, "highest_filled_orbital": {"eV": -0.15, "percent_on_the_guest": 1}, "lowest_empty_orbital": {"eV": 3.22, "percent_on_the_guest": 34}}, "+2": {"nearest_atoms_Å": {"O": [2.09, 2.21, 2.22, 2.24, 2.41, 2.45], "Zn": [2.42, 2.42, 2.43]}, "largest_move_of_a_host_atom_Å": 0.33, "the_cell's_moment_μB": 1, "moment_on_the_guest_μB": 0.44, "highest_filled_orbital": {"eV": 0.42, "percent_on_the_guest": 19}, "lowest_empty_orbital": {"eV": 3.58, "percent_on_the_guest": 44}}, "+1": {"nearest_atoms_Å": {"O": [2.22, 2.23, 2.23, 2.51, 2.51, 2.52], "Zn": [2.42, 2.42, 2.42]}, "largest_move_of_a_host_atom_Å": 0.26, "the_cell's_moment_μB": 0, "highest_filled_orbital": {"eV": 0.62, "percent_on_the_guest": 28}, "lowest_empty_orbital": {"eV": 5.35, "percent_on_the_guest": 3}}}}}, "structure": {"host": {"relaxed_in": "r²SCAN", "relaxed_by": "our DFT code", "cell": {"a": 3.311, "c": 25.765}, "sites": [["Zn", "3a", 0, 0, 0], ["In", "3a", 0, 0, 0.2157], ["Ga", "3a", 0, 0, 0.4317], ["O", "3a", 0, 0, 0.0977], ["O", "3a", 0, 0, 0.3553], ["O", "3a", 0, 0, 0.5074], ["O", "3a", 0, 0, 0.9235]], "starting_structure": "a calculated one from the Materials Project"}, "defect_in_r²SCAN": {"supercell_vectors_Å": [[-4.966, -8.601, 0.0], [4.966, -8.601, 0.0], [-1.655, -4.779, 8.588]], "the_16_nearest_atoms_from_the_guest_by_charge_Å": {"+3": [["O", 1.63, -0.94, -1.11], ["O", -0.01, 1.88, -1.12], ["O", -1.63, -0.94, -1.12], ["O", 1.63, 0.94, 1.29], ["O", -1.65, 0.95, 1.27], ["O", 0.0, -1.89, 1.29], ["Zn", 1.93, -1.11, 0.96], ["Zn", -0.04, 2.23, 0.96], ["Zn", -1.93, -1.12, 0.96], ["In", 1.7, 0.99, -2.35], ["In", -0.01, -1.97, -2.35], ["In", -1.7, 0.98, -2.38], ["O", 0.03, -0.02, -3.28], ["O", -0.01, 1.93, 3.19], ["O", -1.67, -0.96, 3.19], ["O", 1.67, -0.96, 3.22]], "+2": [["O", 1.63, -0.94, -1.05], ["O", -1.58, 0.91, 1.32], ["O", -1.68, -1.02, -1.09], ["O", 0.04, 1.98, -1.1], ["Zn", -1.84, -1.19, 1.01], ["Zn", 0.1, 2.2, 0.99], ["O", 1.71, 0.97, 1.41], ["Zn", 1.88, -1.1, 1.06], ["O", 0.02, -1.99, 1.42], ["In", -1.68, 0.97, -2.26], ["In", 1.71, 0.99, -2.3], ["In", 0.0, -1.98, -2.3], ["O", 0.01, -0.01, -3.2], ["O", 0.02, 1.92, 3.27], ["O", -1.65, -0.98, 3.27], ["O", 1.69, -0.98, 3.29]], "+1": [["O", 1.75, -1.0, -0.96], ["O", -1.76, -1.02, -0.96], ["O", 0.01, 2.04, -0.96], ["Zn", 1.83, -1.05, 1.15], ["Zn", 0.0, 2.13, 1.14], ["Zn", -1.84, -1.06, 1.15], ["O", -1.69, 0.98, 1.55], ["O", -0.01, -1.95, 1.58], ["O", 1.68, 0.98, 1.58], ["In", -1.7, 0.99, -2.11], ["In", 0.0, -1.96, -2.13], ["In", 1.7, 0.99, -2.13], ["O", 0.0, 0.0, -3.05], ["O", -0.01, -3.8, -0.98], ["O", 3.29, 1.92, -0.98], ["O", -3.31, 1.92, -0.98]]}}}, "notes": {"on all the methods": ["Charges from +3 to −1 were calculated, in a supercell of 63 atoms whose images lie 9.9 Å apart. There, at one mean-value k-point, away from Γ, VASP relaxed 110 defect structures with PBEsol, and then, with r²SCAN, the best at each charge that the defect held. A relaxation stops, often at its first step in the second functional, once it is predicted to gain under 4 meV more in the first or 8 meV in the second (16 after its first step), and that gain is counted. One that runs out of steps may have up to 50 meV left. The size correction (after Kumagai and Oba) uses a static permittivity of 9.4 to 13.0 by axis. Of the structures in PBEsol, 72 began from random places, at charges of +3, +2 and +1, and six of these came to no usable end. An earlier best structure at each such charge was also relaxed further in PBEsol, towards a tolerance of 0.2 meV. Where PBEsol left other forms near the best there, the lowest few were relaxed in r²SCAN too. That stage found no clearly lower state that is counted.", "Only its likeliest places and some random ones were calculated, so a lower one may have been missed.", "A guest that takes a host atom's site, and leaves that atom between the others, can count as this defect too, but the search often misses such forms. The values aren't compared with those of the two as separate defects, which may cost less.", "Only the nearest neighbours are listed, so longer bonds may be left out.", "Every value leaves out spin–orbit coupling, which in r²SCAN narrows the host's gap by 0.02 eV (1%).", "The host was relaxed with its symmetry kept. On a coarser k-mesh that both codes took, VASP's gap with the supercell's PAW files differs from our DFT code's in HSE06 by −0.051 eV (−1.7%), and in DD-RSH-CAM by −0.065 eV (−1.5%). The conduction-band bottom is set by our DFT code's gap, so depths below it from VASP's cells would change by as much against VASP's own.", "DD-RSH-CAM's share of exact exchange comes from the electronic permittivity in r²SCAN, and wasn't made self-consistent. Fitted to the screening in the random-phase approximation on r²SCAN's bands, its inverse range is 1.45 Å⁻¹.", "The search can still miss a lower structure. In 91 settled defects of a random sample, twelve further random starting structures at each charge that they held lowered the least energy at some Fermi level by over 0.1 eV in 11, in r²SCAN's first supercell. The median of those falls was 0.4 eV (17% of the gap), and the largest 1.9 eV. Counting unstable charges too, 27 of 424 states fell by over 0.1 eV. This record's search had one more round than was tested there, and how often that still misses a structure wasn't measured.", "To scale any error here, 0.1 eV is 3.3% of this crystal's gap in HSE06. The tests and other runs of ours that the methods' notes cite mostly used earlier builds of the programs."], "on r²SCAN": ["Aligned by the mean electrostatic potential, HSE06's valence-band top lies 0.96 eV below r²SCAN's, and its conduction-band bottom 0.32 eV above r²SCAN's, whose gap is 1.76 eV with the supercell's settings. Unless it is said below, a deep level stays put while those edges move, so its depth changes by that edge's shift.", "With r²SCAN, VASP also relaxed the states that are stable or nearly so in a larger supercell, of 175 atoms whose images lie 12.8 Å apart, and corrected them likewise. That changed their energies by −0.37 eV at +3, −0.18 eV at +2 and −0.11 eV at +1. The results include those changes, while the structures and the relaxation that follows a capture are the first cell's. Any other charge takes the change of the nearest one that was repeated. Counting from the valence-band top, the first cell alone gave (+3/+2) at 0.21 eV; (+2/+1) at 0.83 eV; (+1/0) shallow, about 0.029 eV from the conduction-band bottom by a hydrogen-like model. A still larger cell might move (+3/+2) and the formation energy by up to as much again, either way.", "The level (+1/0) is shallow: no deeper state of its electron was found by a search that began in PBEsol, and a hydrogen-like model with a calculated band mass of 0.23 free-electron masses binds it by roughly 0.029 eV.", "At a charge of +1, it has 6 O at 2.24 to 2.51 Å and 3 Zn at 2.41 Å. At a charge of +2, with one unpaired electron and 65% of the atoms' spin on one Ag and two O, it has 6 O at 2.16 to 2.45 Å and 3 Zn at 2.42 Å. At a charge of +3, with two unpaired electrons, it has 6 O at 2.18 to 2.29 Å and 3 Zn at 2.43 Å.", "At a charge of +2 the defect can capture an electron from the conduction-band bottom, which frees 2.13 eV. The atoms then move, by 2.6 amu^½ Å in mass-weighted distance, and give 0.82 eV to phonons, so the emission peaks at 1.31 eV. Of that relaxation, 0.29 eV is the correction for the cell's size, mostly for the ions' polarisation beyond it. The motion and its forces are only those within the cell. By the forces that set off that motion, the phonons' mean energy is 56 meV, and so the Huang–Rhys factor is 15. That makes the band 0.50 eV wide at half its height in the cold, and 0.57 eV at 300 K. The two states' parabolas cross 0.52 eV up, which is the classical barrier to capture without light. Any error in HSE06's gap passes into these energies. Stiff modes rule the phonons' mean energy, so the Huang–Rhys factor is a lower bound. This isn't the light of a transition within Ag's own d or f shells, which wasn't calculated. In our tests of an earlier version of this method in GaN, emission peaks were 0.15 to 0.9 eV too low, or 4 to 26% of its gap.", "Where Ag has a partly filled d or f shell, its levels are less sure, since r²SCAN misplaces such a shell.", "With the Fermi level less than 0.04 eV above the valence-band top its energy is below zero, so it would form until it had pushed the Fermi level back.", "The size correction reaches 2.5 eV in the first supercell, so the energy at a charge of +3 is less sure. The level (+3/+2) lies inside r²SCAN's own valence band, and would leave the gap if it moved with that edge to HSE06's. The level (+2/+1) lies inside r²SCAN's own valence band, and would leave the gap if it moved with that edge to HSE06's. HSE06 often makes so wide a gap too narrow, by a few tenths of an eV or, in the widest, by over 2 eV, so levels may lie further from one edge or both than is given, and one just inside the true gap may be missed. The edges' error also passes into the formation energies of charged states, and of those with a shallow or localised carrier.", "The chemical potentials rest on energies at 0 K in r²SCAN, by our DFT code, of the elements, the host and any competing phases, each relaxed within its symmetry and searched for lower magnetic states in small cells. Those phases were picked from lists of known and predicted crystals by earlier calculations and learned potentials' estimates, so one may have been missed. Unmeasured cells that seem to be only the host with a little of the guest weren't counted."], "on HSE06": ["Our DFT code then relaxed the perfect cell and four of the defect's structures in HSE06, on the same lattice. The perfect cell's atoms moved by up to 0.01 Å, which gained 0.02 eV, and the defect's structures were given the same moves beforehand. The valence-band top and the gap of 3.06 eV are HSE06's by our DFT code for the crystal's own cell, whose atoms were relaxed likewise, but on a k-mesh and with its symmetry kept. That widened the gap by 0.03 eV.", "At each structure's end our DFT code searched for a lower electronic state, with the net spin free. The atoms were held in that search, so it can miss a state that is lower only once they have moved. For the states that count it found none more than 0.03 eV lower.", "With r²SCAN, VASP also relaxed the states that are stable or nearly so in a larger supercell, of 175 atoms whose images lie 12.8 Å apart, and corrected them likewise. That changed their energies by −0.37 eV at +3, −0.18 eV at +2 and −0.11 eV at +1. HSE06 wasn't run in that cell, and its energies at those charges are given the same changes. A still larger cell might move a level by up to as much again, either way. Any other charge takes the change of the nearest one that was repeated.", "As the Fermi level rises through the gap, the defect's charge goes from +3 to +2, then +1, then 0. (+3/+2) lies 0.14 eV above the valence-band top and 2.92 eV below the conduction-band bottom. (+2/+1) lies 0.65 eV above the valence-band top and 2.41 eV below the conduction-band bottom. (+1/0) is shallow: no deeper state of its electron was found, and a hydrogen-like model with a calculated band mass of 0.23 free-electron masses binds it by roughly 0.029 eV. No negative state was found to be stable in the gap.", "Counting from the valence-band top, the study from r²SCAN's energies, in HSE06's gap of 3.03 eV on r²SCAN's structure, has (+3/+2) at 0.41 eV; (+2/+1) at 0.90 eV; (+1/0) shallow, about 0.029 eV from the conduction-band bottom by a hydrogen-like model.", "At a charge of +1, it has 6 O at 2.23 to 2.52 Å and 3 Zn at 2.42 Å. At a charge of +2, with one unpaired electron and 70% of the atoms' spin on one Ag and two O, it has 6 O at 2.12 to 2.45 Å and 3 Zn at 2.42 Å. At a charge of +3, with two unpaired electrons and 30% of the atoms' spin on one Ag, it has 6 O at 2.15 to 2.26 Å and 3 Zn at 2.43 Å.", "In HSE06 some of the charge is in a band at a charge of 0, so that state is left out.", "The defect's own relaxation in HSE06 gained 0.08 eV at +3, 0.05 eV at +2 and 0.03 eV at +1.", "At a charge of +2 the defect can capture an electron from the conduction-band bottom, which frees 2.41 eV. The atoms then move, by 2.7 amu^½ Å in mass-weighted distance, and give 0.98 eV to phonons, so the emission peaks at 1.42 eV. Of that relaxation, 0.30 eV is the correction for the cell's size, mostly for the ions' polarisation beyond it. The motion and its forces are only those within the cell. By the forces that set off that motion, the phonons' mean energy is 59 meV, and so the Huang–Rhys factor is 17. That makes the band 0.57 eV wide at half its height in the cold, and 0.63 eV at 300 K. The two states' parabolas cross 0.51 eV up, which is the classical barrier to capture without light. Any error in HSE06's gap passes into these energies. Stiff modes rule the phonons' mean energy, so the Huang–Rhys factor is a lower bound. This isn't the light of a transition within Ag's own d or f shells, which wasn't calculated. This hybrid's light, as it's calculated here, wasn't checked against measurement.", "Where Ag has a partly filled d or f shell, its levels are less sure, since its starting structures and spins come from semilocal functionals, and a hybrid too can misplace such a shell. That near the valence-band top, and at so high a charge, (+3/+2) may not lie in the gap at all, given the error of the correction for the cell's size.", "These further numbers aren't settled. A state at a charge of 0 isn't counted, since some of the charge is in a band. If it is counted, then by HSE06's own states, at +3, +2, +1 and 0, (+1/0) lies 0.49 eV inside the conduction band. The energy of so spread an electron depends on the cell. At its one k-point, the perfect crystal's lowest empty level lies 0.99 eV above the conduction-band bottom, and the electron gains up to 0.18 eV by exchange with itself.", "A shallow level's depth isn't the hybrid's own, since the model takes the mass and permittivity that the study in r²SCAN used. HSE06 often makes so wide a gap too narrow, by a few tenths of an eV or, in the widest, by over 2 eV, so levels may lie further from one edge or both than is given, and one just inside the true gap may be missed."], "on DD-RSH-CAM": ["Our DFT code then relaxed the perfect cell and four of the defect's structures in DD-RSH-CAM, on the same lattice. The perfect cell's atoms moved by up to 0.02 Å, which gained 0.06 eV, and the defect's structures were given the same moves beforehand. The valence-band top and the gap of 4.49 eV are DD-RSH-CAM's by our DFT code for the crystal's own cell, whose atoms were relaxed likewise, but on a k-mesh and with its symmetry kept. That widened the gap by 0.06 eV. DD-RSH-CAM's share of exact exchange falls from 100% at short range to 24% at long range, which is the inverse of the crystal's electronic permittivity, and is half way between at 0.3 Å.", "At each structure's end our DFT code searched for a lower electronic state, with the net spin free. The atoms were held in that search, so it can miss a state that is lower only once they have moved. For the states that count it found none more than 0.03 eV lower.", "With r²SCAN, VASP also relaxed the states that are stable or nearly so in a larger supercell, of 175 atoms whose images lie 12.8 Å apart, and corrected them likewise. That changed their energies by −0.37 eV at +3, −0.18 eV at +2 and −0.11 eV at +1. DD-RSH-CAM wasn't run in that cell, and its energies at those charges are given the same changes. A still larger cell might move a level by up to as much again, either way. Any other charge takes the change of the nearest one that was repeated.", "As the Fermi level rises through the gap, the defect's charge goes from +3 to +2, then +1, then 0. (+3/+2) lies 1.03 eV above the valence-band top and 3.46 eV below the conduction-band bottom. (+2/+1) lies 1.52 eV above the valence-band top and 2.97 eV below the conduction-band bottom. (+1/0) is shallow: no deeper state of its electron was found, and a hydrogen-like model with a calculated band mass of 0.23 free-electron masses binds it by roughly 0.029 eV. No negative state was found to be stable in the gap.", "Counting from the valence-band top, the study from r²SCAN's energies, in HSE06's gap of 3.0 eV, has (+3/+2) at 0.41 eV; (+2/+1) at 0.90 eV; (+1/0) shallow, about 0.029 eV from the conduction-band bottom by a hydrogen-like model. That puts (+3/+2) 2.62 eV and (+2/+1) 2.13 eV below HSE06's conduction-band bottom.", "At a charge of +1, it has 6 O at 2.22 to 2.52 Å and 3 Zn at 2.42 Å. At a charge of +2, with one unpaired electron and 58% of the atoms' spin on one Ag and one O, it has 6 O at 2.09 to 2.45 Å and 3 Zn at 2.42 Å. At a charge of +3, with two unpaired electrons, it has 6 O at 2.12 to 2.26 Å and 3 Zn at 2.43 Å.", "In DD-RSH-CAM some of the charge is in a band at a charge of 0, so that state is left out.", "The defect's own relaxation in DD-RSH-CAM gained 0.16 eV at +3, 0.10 eV at +2 and 0.04 eV at +1.", "At a charge of +2 the defect can capture an electron from the conduction-band bottom, which frees 2.97 eV. The atoms then move, by 2.6 amu^½ Å in mass-weighted distance, and give 1.16 eV to phonons, so the emission peaks at 1.80 eV. Of that relaxation, 0.30 eV is the correction for the cell's size, mostly for the ions' polarisation beyond it. The motion and its forces are only those within the cell. By the forces that set off that motion, the phonons' mean energy is 62 meV, and so the Huang–Rhys factor is 19. That makes the band 0.63 eV wide at half its height in the cold, and 0.69 eV at 300 K. The two states' parabolas cross 0.70 eV up, which is the classical barrier to capture without light. Any error in DD-RSH-CAM's gap passes into these energies. Stiff modes rule the phonons' mean energy, so the Huang–Rhys factor is a lower bound. This isn't the light of a transition within Ag's own d or f shells, which wasn't calculated. This hybrid's light, as it's calculated here, wasn't checked against measurement.", "Where Ag has a partly filled d or f shell, its levels are less sure, since its starting structures and spins come from semilocal functionals, and a hybrid too can misplace such a shell.", "These further numbers aren't settled. A state at a charge of 0 isn't counted, since some of the charge is in a band. If it is counted, then by DD-RSH-CAM's own states, at +3, +2, +1 and 0, (+1/0) lies 0.20 eV inside the conduction band. The energy of so spread an electron depends on the cell. At its one k-point, the perfect crystal's lowest empty level lies 1.03 eV above the conduction-band bottom, and the electron gains up to 0.48 eV by exchange with itself.", "A shallow level's depth isn't the hybrid's own, since the model takes the mass and permittivity that the study in r²SCAN used. In our tests on oxides of Zn, Cd or main-group metals, DD-RSH-CAM's gap was usually wider than the measured one, in nine of them by 0.7 eV on average. So this gap may be too wide, and levels may lie nearer one edge or both than is given.", "No charge more positive than +3 was calculated, though it may reach one, so a level may be missing, and the formation energy too high."]}, "run_times": ["HSE06 single point, with a search for lower states, in our DFT code (63 atoms): 171 s on 8 vCPUs (AMD EPYC).", "HSE06 relaxation, with a search for lower states, in our DFT code (63 atoms): 124 s on 8 vCPUs (AMD EPYC).", "HSE06 band edges of the host in our DFT code (7 atoms): 11 s on 16 vCPUs (AMD EPYC).", "HSE06 relaxation of the host's own cell in our DFT code (7 atoms): 36 s on 8 vCPUs (AMD EPYC).", "HSE06 band edges of the host in our DFT code (7 atoms): 19 s on 8 vCPUs (AMD EPYC).", "HSE06 relaxation, with a search for lower states, in our DFT code, 4 runs (64 atoms): 21 to 32 s each on one H200.", "DD-RSH-CAM single point, with a search for lower states, in our DFT code (63 atoms): 296 s on 8 vCPUs (AMD EPYC).", "DD-RSH-CAM relaxation, with a search for lower states, in our DFT code (63 atoms): 214 s on 8 vCPUs (AMD EPYC).", "DD-RSH-CAM band edges of the host in our DFT code (7 atoms): 19 s on 16 vCPUs (AMD EPYC).", "DD-RSH-CAM relaxation of the host's own cell in our DFT code (7 atoms): 60 s on 8 vCPUs (AMD EPYC).", "DD-RSH-CAM band edges of the host in our DFT code (7 atoms): 63 s on 8 vCPUs (Intel Xeon).", "DD-RSH-CAM relaxation, with a search for lower states, in our DFT code, 3 runs (64 atoms): 28 to 45 s each on one H200.", "DD-RSH-CAM relaxation, with a search for lower states, in our DFT code (64 atoms): 27 s on one H100.", "HSE06 single point, with a search for lower states, in our DFT code (64 atoms): 19 s on one H200.", "DD-RSH-CAM single point, with a search for lower states, in our DFT code (64 atoms): 13 s on one H200.", "HSE06 single point of a reference in our DFT code (1 atoms): 16 s on 8 vCPUs (AMD EPYC).", "r²SCAN single point, with a search for lower states, in our DFT code, 4 runs (63 to 64 atoms): 30 to 99 s each on 8 vCPUs (AMD EPYC).", "r²SCAN single point of a reference in our DFT code (1 atoms): 4 s on 8 vCPUs (AMD EPYC).", "G₀W₀ of the host in our DFT code (7 atoms): 39 s on 16 vCPUs (AMD EPYC).", "G₀W₀ of a doped supercell in our DFT code (64 atoms): 30 s on 16 vCPUs (AMD EPYC)."]}